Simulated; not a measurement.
{"formula": "Pd3Se2", "space_group": "Cmcm", "property": "orbital make-up of the electronic states", "method": {"name": "r²SCAN, with Löwdin's projections of the states", "program": "our DFT code", "known_error": "In our tests on 61 crystals, our DFT code and VASP agreed within 0.05 eV on a centre and 1 point on a share nine times in ten, but another choice of orbitals often changes a share by 10 to 60% of itself, and typically moves a centre by 0.1 eV, or by 0.3 for an early metal's d and 0.7 for a metal's p."}, "notes": ["Our DFT code projects the states on free atoms' orbitals, made orthogonal by Löwdin's method, and our own script averages over energy, so counts and shares are approximate.", "A shell's centre is the mean energy of the middle 80% of its filled states, over all its element's atoms, and its marks are the means around their 10% and 90% points. Its count includes its share of the bonds, so a formally empty shell has one too.", "Energies are from the Fermi level, and states are counted down to −12 eV, or −17 for Se 4p. A shell may have gaps between its marks, so its centre is a mean and needn't be a level. Weight in a distant band can pull a mark far out, and the centre too.", "Densities of states are of both spins, and are converged to about 5%, except beside narrow peaks and in dips. Those at the Fermi level are averaged over about 0.1 eV, so beside a steep edge they take in its tail.", "The rest of the states lies in shells that aren't named, such as most elements' outer s, or in no orbital, as between the atoms. Most metals' empty p shells aren't projected on, so their neighbours' counts and shares take in part of that weight.", "These states are calculated without spin–orbit coupling, which would split Se 4p."], "caution": "The crystal's structure or ground state is in some doubt; see the notes after the results.", "values": {"filled_shells": {"Pd 4d": {"electrons_per_atom": 9.2, "centre_eV": -2.83, "lower_mark_eV": -5.2, "upper_mark_eV": -1.1}, "Se 4p": {"electrons_per_atom": 4.3, "centre_eV": -4.6, "lower_mark_eV": -6.5, "upper_mark_eV": -0.8}}, "states_at_the_fermi_level_per_eV_per_atom": 0.54, "mean_states_per_eV_per_atom_in_ranges_from_the_fermi_level": {"−1.5 to 0 eV": 0.8, "−0.3 to 0 eV": 0.62, "0 to 0.3 eV": 0.51, "0 to 1.5 eV": 0.51}, "shares_at_the_fermi_level_percent": {"Pd 4d": 51, "Se 4p": 40, "the rest": 8}, "states_at_the_fermi_level_per_eV_per_atom_of_its_element": {"Pd 4d": 0.46, "Se 4p": 0.55}}, "structure": {"cell": {"a": 3.591, "b": 12.294, "c": 7.805}, "sites": [["Pd", "4c", 0, 0.4641, 0.25], ["Pd", "8f", 0, 0.3363, 0.5696], ["Se", "4a", 0, 0, 0], ["Se", "4c", 0, 0.2606, 0.25]], "relaxed_in": "r²SCAN", "starting_structure": "a calculated one from the Alexandria database"}, "ground_state": {"method": "r²SCAN", "program": "our DFT code", "energy_above_hull_meV_per_atom": 76, "magnetic_order": "none"}, "notes_on_the_results": {"notes": ["Within 1.5 eV of the Fermi level the density of states, per eV and atom and averaged over about 0.1 eV, is highest (1.09) at the lower end of that range. Within 1.5 eV of the Fermi level it is lowest (0.19) at the upper end of that range.", "The remaining notes are on the crystal's structure and ground state.", "Another structure of this formula, one built by analogy with a form of Ni₃Se₂, in space group R32, lies 59 meV per atom below the crystal."]}, "run_times": {"this_property": ["Our DFT code, r²SCAN single point with density of states (10 atoms, 500 k-points, 3,249-point k-mesh for the density of states): 39 s on 16 vCPUs (AMD EPYC)."]}}